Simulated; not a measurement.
{"formula": "Ba3Er4O9", "space_group": "R32", "property": "band gap under pressure", "method": {"name": "r²SCAN, from cells of slightly less and more volume with the shape and atoms relaxed, at 0 K", "program": "our DFT code", "known_error": "In our tests of r²SCAN on nine mostly stiff crystals without moments, the gap's dE/d ln V was on average 1.0 eV from the measured one and its dE/dP 7 meV per GPa, though a soft crystal's error per GPa can be many times that; none of those tests used our PAW files with 4f in the core."}, "notes": ["With 4f held in the core, the band edges are those of the other electrons, and the real crystal may have a 4f level between them.", "The remaining notes are on the crystal's structure and ground state.", "A measured crystal that otherwise matches it is reported with a distortion to a lower symmetry, which the calculated one lacks.", "Er is calculated as trivalent, with its 4f electrons held in the core, so their moment and levels are left out. Its PAW file is pslibrary's, regenerated with an added f projector that was set by agreement with VASP.", "The gap in r²SCAN is usually too narrow, but the 4f levels that are left out, above all Pr's and Tb's, can really lie inside a wide gap, and make the real one narrower still."], "values": {"gap_slope_with_pressure_meV_per_GPa": 26.9, "gap_slope_with_log_volume_eV": -3.14, "least_direct_gap_slope_with_log_volume_eV": -3.14, "hydrostatic_bulk_modulus_GPa": 117}, "structure": {"cell": {"a": 6.041, "c": 25.128}, "sites": [["Ba", "3a", 0, 0, 0], ["Ba", "6c", 0, 0, 0.4177], ["Er", "6c", 0, 0, 0.1569], ["Er", "6c", 0, 0, 0.2819], ["O", "9d", 0.5569, 0, 0], ["O", "18f", 0.0132, 0.4536, 0.4438]], "relaxed_in": "r²SCAN", "starting_structure": "a measured one from the Crystallography Open Database"}, "ground_state": {"method": "r²SCAN", "program": "our DFT code", "energy_above_hull_meV_per_atom": 11, "band_gap_eV": 3.86, "magnetic_order_without_4f_moments": "none"}, "notes_on_the_results": {"notes": ["With 2% less and more volume (steps of 0.02 in ln V), and the shape and atoms relaxed, the pressure changes by +2.44 and −2.23 GPa, which is a bulk modulus of 117 GPa. Each 1% of volume changes a by 0.33% and c by 0.34%.", "The r²SCAN gap changes by +61 meV when squeezed and by −65 meV when stretched, so dE/d ln V is −3.14 eV and dE/dP is 26.9 meV per GPa.", "The gap stays direct, so the least direct gap has nearly the same slope.", "The remaining notes are on the crystal's structure and ground state.", "The crystal's relaxation began in space group R3 with 16 atoms in the primitive cell, and ended within 0.03 Å of the higher symmetry of space group R32."]}, "run_times": {"this_property": ["Our DFT code, r²SCAN relaxation in a fixed cell, 5 runs (16 atoms, 196 k-points): from 13 s (1 step) to 40 s (6 steps) on 16 vCPUs (AMD EPYC), summing to 2.2 min.", "Our DFT code, r²SCAN single point with band energies, 3 runs (16 atoms, 49 k-points, bands at 35 k-points): 30 to 40 s each on 4 vCPUs, summing to 1.8 min.", "Together these used 42 vCPU-minutes."]}}